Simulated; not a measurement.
{"title": "Selective deposition: binding and first reactions of Ru(tmm)(CO)₃ [tricarbonyl(trimethylenemethane)ruthenium] on Si(110), with one H on each top Si atom", "notation": "A star marks what is bound to the surface. ·H marks a molecule or ligand that has taken up a hydrogen. tmm is trimethylenemethane and CO is carbonyl.", "series": [{"series": "Selective deposition: Ru(tmm)(CO)₃ [tricarbonyl(trimethylenemethane)ruthenium] on each surface", "what_changes": "the surface"}, {"series": "Selective deposition: each precursor on Si(110), with one H on each top Si atom", "what_changes": "the precursor"}], "method": {"slab": "The slab was cut from the bulk crystal, with 5 atomic layers and an H-capped back. The lowest layer and its H are held. For this record DFT relaxed all but the 24 held atoms of the slab's 84 (Si₆₀H₂₄), in a periodic cell of 11.53 by 10.87 Å at 90° (1.25 nm²) that is 30 Å high.", "dft": "Plane-wave PAW DFT, with a cutoff of 540 eV (around which the plane waves fade out), a 2×2 mesh of k-points shifted from Γ by 0.5 and 0.5 of a step, Gaussian smearing of 0.01 eV and a dipole correction. Each gas is one molecule in a box, at the same cutoff. Structures were converged on r²SCAN+rVV10's own forces, to 0.03 eV/Å unless a doubt says otherwise, by our optimiser, in which a learned potential only chooses the next point. Each energy is then a single point with a search for lower electronic states, magnetic ones included. The values in HSE06-D3(BJ), optB88-vdW, rev-vdW-DF2 and ωB97M-V are such single points on r²SCAN+rVV10's structures, and not those methods' own minima or saddles.", "search_for_poses": "Poses of the whole molecule were proposed by the learned potential PET-MAD-S 1.6.0 and another learned potential, from 240 starts and by brief heating. DFT relaxed 6 of the lowest. The bound state is the lowest that stayed whole, of those and of the reactions' own starts, and a lower one may exist.", "search_for_reactions": "The sorts of reaction were chosen by rule, from the molecule's groups and the face's sites. Each was searched with the potential PET-MAD (PET-MAD-S 1.6, learned from r²SCAN without spin), with D3(BJ) added, from many docked starts at a few sites of each kind and from the lowest poses, by climbing from half-made bonds and by driving them. A second search with a learned potential proposed further paths. DFT followed the likeliest paths of the likeliest sorts, going by their tops and by how firmly their products are held. A product is its own path's, where one was joined, and a lower one may lie at another site. A saddle has a negative curvature in DFT, and was followed down on both sides. No barrier was searched for between the gas, the bound state and a path's own start. A lower path, or another reaction altogether, may exist.", "warnings": "The optimiser's points go through the program's interface for dynamics, which can warn of a trajectory's energy whenever the search jumps to an unrelated structure. A real change of electronic state at a given structure shows against its single point, and is then listed as a doubt.", "states": "All of these are r²SCAN+rVV10's, unless a key names another method. An atom's number is its place in the cell, and a bonded neighbour is any atom within about 1.3 times the sum of the covalent radii, which at a saddle can be a mere contact. Energies count from the surface before the step, with any arriving gas far away. An imaginary wavenumber is from DFT's curvature along a direction that the optimiser's model gave, so its size is a lower limit. Bader's charges are left out where their basins were doubtful, and on a slab with covalent bonds between like atoms, where their signs can mislead. Löwdin's are on another scale, and are too positive by the electrons that their orbitals miss, as their mean shows. A slab's gap and edges are those of the whole thin slab at its k-points, surface states and underside included, so they aren't the material's own. Those points omit Γ, so they can overstate even the slab's gap, and serve only to compare states. Where a molecule has no bound empty level, its LUMO is a state of its box. The dipole is the whole cell's, and is positive where its positive end is on top. Positions are those of the molecule and the atoms that hold it, with the vacuum along +z."}, "known_errors": ["This method's transition states missed our check against measurements: r²SCAN+rVV10 put 18 of 19, mostly of small molecules on silicon and metals, lower against the gas than experiments do, and was off by 0.38 eV on average (76% of their mean size, or 3.7 decades in a rate at 250 °C), and rev-vdW-DF2 by 0.30 eV (59%). A second check judged r²SCAN+rVV10's mean errors by pass marks that we fixed beforehand. Its measurements are mostly of small molecules, and its desorptions mostly of weakly bound ones, near 200 K. The 55 free-energy barriers to desorption from metals were 22% off, mostly too high, which passes, but is no better than guessing one value for all (rev-vdW-DF2 was 30% off, mostly too low, and misses). Without Au and Ag r²SCAN+rVV10's error is 32%, which would miss. The 31 on bare oxides and graphite were 18% off, which passes (rev-vdW-DF2 was 29% off, and misses). The 20 prefactors of desorption were 1.5 decades off, mostly too high, which only just passes, but is no better than guessing one value for all. The 16 free-energy barriers to a first reaction on metals were 26% off, mostly too low, which misses (rev-vdW-DF2 was 26% off, mostly too low, and misses). The 14 free-energy barriers to a layer's decomposition on metals were 51% off, mostly too high, which misses, and is no better than guessing one value for all (rev-vdW-DF2 was 50% off, and misses). The worst was four times too high, in a perfect layer that left its fragments no free site, and 3 more layers gave no value. The 10 chances that a precursor reacts at a collision were 4.2 decades off, too high in 8, which misses, and is no better than guessing one value for all (rev-vdW-DF2 was 4.0 decades off, too high in 8, and misses). About half of those references are our estimates from the dose that saturates a face, whereas the calculation is for its best site. The 12 chances that H₂ or CH₄ reacts at a collision with a metal were 1.6 decades off, too high in 12, which passes (rev-vdW-DF2 was 1.0 decades off, too high in 10, and passes). The 43 full layers' densities were 27% off, which misses. On metals the outcome was right for 42 of 43 molecules that react on heating, and 18 of 27 that leave whole, which misses. Another 5 of its slowest cases hadn't ended. No rate was checked for a precursor of Mo, Ru or Hf, on a native oxide, or for any precursor on a layer.", "In r²SCAN+rVV10, 39 bound states moved by 0.02 eV on average (1% of the binding), and by 0.2 eV at most. The tops of 34 fastest reactions moved by 0.11 eV (11% of the barrier): four were lower by 0.1 to 0.5 eV, and three were higher, the worst by 0.8 and 1.2 eV. Once a slower reaction's top fell by 0.5 eV, which made it the fastest. Both searches share their potentials and their rules for sites, so they can miss the same path.", "Outside the rates, energies are electronic ones, extrapolated to no smearing, with no zero-point, thermal or entropy terms and no spin–orbit coupling. They hold for this slab and coverage, and the slab's size wasn't varied for this case.", "The face is one ideal slab, without steps, defects or impurities other than any that its description names, and it carries one such molecule in each cell.", "These are calculated steps on ideal slabs, and no forecast of whether or where a film grows, even where the methods agree. A rule that we built on such steps called 22 of 50 published cases of selective deposition rightly (44%), where always saying “no selectivity” gets 25."], "binding": {"value": {"quantity": "adsorption energy, which is negative where it binds. With its sign turned it's the barrier to desorption, if none lies in the way of adsorption", "eV": {"r²SCAN+rVV10": -0.37, "HSE06-D3(BJ)": -0.45, "optB88-vdW": -0.5, "rev-vdW-DF2": -0.35, "ωB97M-V": -0.44}, "agreement": "The slab's 5 methods with dispersion agree on the sign, and span 0.15 eV, or 41% of r²SCAN+rVV10's value."}, "relaxed_poses_above_the_lowest_in_r²SCAN+rVV10_eV": "0.00, 0.00, 0.02, 0.03, 0.03, 0.03. These are the relaxations' own energies, before any search for a lower magnetic state.", "held_by": "no bond or hydrogen bond, going by distances", "shortest_distances_Å": {"its O to the face's Si": 3.54}, "states": {"the surface alone": {"bonded_neighbours_Å": {"Si58": "H82 1.50, Si51 2.34, Si49 2.34, Si40 2.35", "H83": "Si59 1.50"}, "loewdin_charges_e": {"Si58": 0.14, "H83": -0.05, "mean of all atoms": 0.04}, "gap_eV": {"r²SCAN+rVV10": 2.07, "HSE06-D3(BJ)": 2.5}, "band_edges_from_the_vacuum_eV": {"r²SCAN+rVV10": {"highest_filled": -5.3, "lowest_empty": -3.23}, "HSE06-D3(BJ)": {"highest_filled": -5.52, "lowest_empty": -3.02}}, "dipole_e_Å": 0.0}, "the free molecule": {"bonded_neighbours_Å": {"Ru85": "C98 1.91, C96 1.91, C100 1.91, C87 2.08, C86 2.24, C89 2.24, C88 2.24", "H93": "C88 1.08", "O97": "C96 1.14"}, "loewdin_charges_e": {"Ru85": 0.76, "H93": 0.21, "O97": -0.17, "mean of all atoms": 0.05}, "homo_lumo_gap_eV": {"r²SCAN+rVV10": 5.03, "HSE06-D3(BJ)": 5.85}}, "the bound molecule": {"bonded_neighbours_Å": {"Si58": "H82 1.49, Si51 2.35, Si49 2.35, Si40 2.35", "H83": "Si59 1.49", "Ru85": "C96 1.91, C100 1.91, C98 1.91, C87 2.08, C88 2.24, C86 2.24, C89 2.24", "H93": "C88 1.08", "O97": "C96 1.15"}, "loewdin_charges_e": {"Si58": 0.14, "H83": -0.06, "Ru85": 0.76, "H93": 0.2, "O97": -0.17, "mean of all atoms": 0.04}, "gap_eV": {"r²SCAN+rVV10": 2.07, "HSE06-D3(BJ)": 2.5}, "dipole_e_Å": 0.08}}, "vibrations": {"method": "r²SCAN+rVV10, harmonic, with imaginary wavenumbers written as negative", "moving_atoms": "C7H6O3Ru", "zero_point_energy_less_the_reactants_eV": 0.01, "wavenumbers_per_cm": [3223, 3222, 3218, 3129, 3126, 3121, 2108, 2047, 2029, 1506, 1493, 1490, 1369, 1368, 1047, 1046, 990, 967, 928, 901, 897, 825, 823, 795, 765, 568, 555, 553, 486, 484, 475, 472, 470, 439, 434, 432, 392, 351, 350, 105, 104, 91, 86, 83, 80, 34, 31, 30, 23, 17, 12]}, "positions_Å": "Si40 7.69 17.66 12.97; Si49 5.76 14.95 14.88; Si51 9.61 14.95 14.88; Si58 7.69 16.30 14.89; Si59 11.54 10.86 14.87; H82 7.69 17.18 16.09; H83 11.55 11.75 16.08; Ru85 7.83 12.38 19.66; C86 9.86 12.74 20.54; C87 9.69 11.47 19.90; C88 9.54 11.53 18.48; C89 8.80 10.57 20.56; H90 9.86 12.78 21.62; H91 10.43 13.51 20.03; H92 9.29 10.62 17.94; H93 10.09 12.28 17.92; H94 8.54 9.64 20.07; H95 8.78 10.56 21.64; C96 7.68 14.04 18.74; O97 7.64 15.06 18.20; C98 6.80 12.89 21.19; O99 6.22 13.18 22.13; C100 6.42 11.45 18.75; O101 5.61 10.86 18.21"}, "reactions": [{"sort": "addition of the face's Si–H to its tmm ligand and its Ru", "equation": "Si–H* + Ru(tmm)(CO)₃ → Si–Ru(CO)₃(tmm·H)*", "outcome": "DFT joined no sound path from the reactants to the product. Nor did it find a saddle near the proposed top. The product has a lower form, which DFT relaxed from another start, and the way to it wasn't calculated. The reaction energy is that form's.", "doubts": ["Some of these results are doubtful; see the notes after them."], "values": [{"quantity": "barrier, from the bound molecule to the constrained top", "eV": {"r²SCAN+rVV10": 1.67, "HSE06-D3(BJ)": 1.66, "optB88-vdW": 1.66, "rev-vdW-DF2": 1.61, "ωB97M-V": 2.09}, "agreement": "The slab's 5 methods with dispersion span 0.48 eV, or 29% of r²SCAN+rVV10's value."}, {"quantity": "energy of the constrained top, from the reactants apart", "eV": {"r²SCAN+rVV10": 1.29, "HSE06-D3(BJ)": 1.22, "optB88-vdW": 1.15, "rev-vdW-DF2": 1.25, "ωB97M-V": 1.65}, "agreement": "The slab's 5 methods with dispersion agree on the sign, and span 0.50 eV, or 39% of r²SCAN+rVV10's value."}, {"quantity": "reaction energy with all the products on the surface, from the reactants apart", "eV": {"r²SCAN+rVV10": -0.8, "HSE06-D3(BJ)": -0.97, "optB88-vdW": -0.86, "rev-vdW-DF2": -0.69, "ωB97M-V": -1.0}, "agreement": "The slab's 5 methods with dispersion agree on the sign, and span 0.31 eV, or 39% of r²SCAN+rVV10's value."}], "notes": ["HSE06-D3(BJ)'s values are less sure, since the program warned of the surface after the step and the constrained top (dispersion reference change)."], "states": [{"state": "the constrained top", "lengths_Å": {"H76–C89": 1.39, "Ru85–Si52": 4.05, "Si52–H76": 1.88, "Ru85–C89": 2.42}, "bonded_neighbours_Å": {"Si52": "H76 1.88, Si57 2.34, Si59 2.35, Si47 2.37", "H76": "C89 1.39, Si52 1.88", "Ru85": "C96 1.88, C98 1.93, C100 1.94, C87 2.10, C86 2.23, C88 2.23, C89 2.42", "C89": "H94 1.09, H95 1.09, H76 1.39, C87 1.46, Ru85 2.42"}, "loewdin_charges_e": {"Si52": -0.06, "H76": 0.08, "Ru85": 0.75, "C89": -0.45, "mean of all atoms": 0.04}, "gap_eV": {"r²SCAN+rVV10": 1.62, "HSE06-D3(BJ)": 2.12}, "dipole_e_Å": 0.47}, {"state": "the settled product", "bonded_neighbours_Å": {"Si56": "Si53 2.36, Si49 2.36, Si38 2.44, Ru85 2.58", "H80": "C89 1.09", "Ru85": "C100 1.89, C96 1.93, C98 1.94, C87 2.28, C86 2.29, C88 2.30, Si56 2.58", "C89": "H95 1.09, H80 1.09, H94 1.09, C87 1.50"}, "loewdin_charges_e": {"Si56": -0.06, "H80": 0.21, "Ru85": 0.64, "C89": -0.46, "mean of all atoms": 0.04}, "gap_eV": {"r²SCAN+rVV10": 2.02, "HSE06-D3(BJ)": 2.46}, "dipole_e_Å": 0.63}], "positions_Å": {"the constrained top": "Si47 9.61 8.19 13.04; Si52 9.59 9.51 15.00; Si57 7.69 10.86 14.88; Si59 11.51 10.86 14.87; H76 9.67 8.78 16.73; Ru85 9.12 9.68 19.02; C86 8.91 7.60 19.80; C87 10.16 7.87 19.17; C88 11.01 8.81 19.83; C89 10.15 7.93 17.71; H90 8.18 7.00 19.28; H91 8.86 7.57 20.88; H92 11.91 9.14 19.32; H93 11.04 8.83 20.91; H94 11.15 8.05 17.30; H95 9.58 7.12 17.26; C96 8.67 10.46 20.67; O97 8.43 10.89 21.70; C98 7.30 9.89 18.41; O99 6.18 10.04 18.23; C100 9.82 11.37 18.39; O101 10.21 12.42 18.19", "the settled product": "Si47 9.61 8.16 12.94; Si52 9.61 9.53 14.86; Si56 3.85 5.42 15.19; Si57 7.71 10.89 14.86; Si59 11.51 10.89 14.86; H76 9.61 8.66 16.08; H80 1.54 3.57 19.01; Ru85 3.89 5.90 17.73; C86 3.29 6.34 19.90; C87 2.26 5.59 19.29; C88 1.64 6.08 18.12; C89 1.91 4.22 19.80; H90 3.23 7.42 19.93; H91 3.85 5.88 20.70; H92 0.94 5.43 17.61; H93 1.44 7.14 18.00; H94 1.11 4.34 20.53; H95 2.75 3.74 20.30; C96 3.96 3.97 17.79; O97 4.03 2.84 17.89; C98 3.86 7.83 17.58; O99 3.85 8.97 17.68; C100 5.75 5.94 18.05; O101 6.84 5.96 18.41"}, "notes_on_the_results": {"doubts": ["Its top is no saddle, but a structure on the way that stands in for one, so it's rough."]}}, {"sort": "loss of its CO to the gas", "equation": "Ru(tmm)(CO)₃ → Ru(tmm)(CO)₂* + CO", "reacting_bonds": {"where_the_path's_search_began": "at a SiH bonded to three Si", "bonds_to_break": ["Ru85–C96"], "pairs_that_the_search_drew_together": ["Ru85–H76", "Ru85–Si52"], "bonds_free_to_break_or_stay": ["Si52–H76"]}, "outcome": "One saddle was found on the path.", "values": [{"quantity": "barrier, from the bound molecule to the highest saddle", "eV": {"r²SCAN+rVV10": 1.83, "HSE06-D3(BJ)": 1.8, "optB88-vdW": 1.7, "rev-vdW-DF2": 1.78, "ωB97M-V": 1.7}, "agreement": "The slab's 5 methods with dispersion span 0.13 eV, or 7% of r²SCAN+rVV10's value."}, {"quantity": "energy of the highest saddle, from the reactants apart", "eV": {"r²SCAN+rVV10": 1.46, "HSE06-D3(BJ)": 1.35, "optB88-vdW": 1.2, "rev-vdW-DF2": 1.43, "ωB97M-V": 1.26}, "agreement": "The slab's 5 methods with dispersion agree on the sign, and span 0.26 eV, or 18% of r²SCAN+rVV10's value."}, {"quantity": "reaction energy with all the products on the surface, from the reactants apart", "eV": {"r²SCAN+rVV10": 0.64, "HSE06-D3(BJ)": 0.37, "optB88-vdW": 0.44, "rev-vdW-DF2": 0.63, "ωB97M-V": 0.25}, "agreement": "The slab's 5 methods with dispersion agree on the sign, and span 0.39 eV, or 61% of r²SCAN+rVV10's value."}, {"quantity": "reaction energy with the by-product in the gas, from the reactants apart", "eV": {"r²SCAN+rVV10": 0.77, "HSE06-D3(BJ)": 0.54, "optB88-vdW": 0.64, "rev-vdW-DF2": 0.77, "ωB97M-V": 0.4}, "agreement": "The slab's 5 methods with dispersion agree on the sign, and span 0.37 eV, or 48% of r²SCAN+rVV10's value."}, {"quantity": "desorption energy of the by-product, which includes the surface's relaxation afterwards, with no barrier searched for", "eV": {"r²SCAN+rVV10": 0.13, "HSE06-D3(BJ)": 0.17, "optB88-vdW": 0.19, "rev-vdW-DF2": 0.14, "ωB97M-V": 0.15}, "agreement": "The slab's 5 methods with dispersion agree on the sign, and span 0.06 eV, or 46% of r²SCAN+rVV10's value."}], "states": [{"state": "the saddle", "is": "a saddle", "energy_eV": 1.46, "lengths_Å": {"Ru85–C96": 2.85, "Ru85–H76": 2.31, "Ru85–Si52": 3.63, "Si52–H76": 1.53}, "imaginary_wavenumber_per_cm": 93, "bonded_neighbours_Å": {"Si52": "H76 1.53, Si57 2.34, Si59 2.34, Si47 2.38", "H76": "Si52 1.53", "Ru85": "C100 1.88, C98 1.89, C87 2.08, C89 2.13, C88 2.27, C86 2.29", "C96": "O97 1.13"}, "loewdin_charges_e": {"Si52": 0.16, "H76": -0.1, "Ru85": 0.69, "C96": 0.19, "mean of all atoms": 0.04}, "gap_eV": {"r²SCAN+rVV10": 2.04, "HSE06-D3(BJ)": 2.49}, "dipole_e_Å": -0.06}, {"state": "the path's end", "is": "a minimum", "energy_eV": 0.64, "lengths_Å": {"Ru85–C96": 4.81, "Ru85–H76": 1.76, "Ru85–Si52": 2.72, "Si52–H76": 1.64}, "bonded_neighbours_Å": {"Si52": "H76 1.64, Si57 2.34, Si59 2.35, Si47 2.41, Ru85 2.72", "H76": "Si52 1.64, Ru85 1.76", "Ru85": "H76 1.76, C100 1.89, C98 1.90, C87 2.08, C89 2.19, C88 2.25, C86 2.26, Si52 2.72", "C96": "O97 1.13"}, "loewdin_charges_e": {"Si52": 0.13, "H76": -0.07, "Ru85": 0.69, "C96": 0.26, "mean of all atoms": 0.04}, "gap_eV": {"r²SCAN+rVV10": 2.05, "HSE06-D3(BJ)": 2.49}, "dipole_e_Å": 0.08}, {"state": "the surface after the step", "is": "a minimum", "lengths_Å": {"Ru85–H76": 1.76, "Ru85–Si52": 2.72, "Si52–H76": 1.64}, "bonded_neighbours_Å": {"Si52": "H76 1.64, Si57 2.34, Si59 2.35, Si47 2.41, Ru85 2.72", "H76": "Si52 1.64, Ru85 1.76", "Ru85": "H76 1.76, C100 1.89, C98 1.90, C87 2.08, C89 2.19, C88 2.25, C86 2.26, Si52 2.72"}, "loewdin_charges_e": {"Si52": 0.13, "H76": -0.07, "Ru85": 0.69, "mean of all atoms": 0.04}, "gap_eV": {"r²SCAN+rVV10": 2.05, "HSE06-D3(BJ)": 2.49}, "band_edges_from_the_vacuum_eV": {"r²SCAN+rVV10": {"highest_filled": -5.18, "lowest_empty": -3.13}, "HSE06-D3(BJ)": {"highest_filled": -5.44, "lowest_empty": -2.96}}, "dipole_e_Å": 0.08}]}], "rates": {"about": "Rates are by transition-state theory, from each named method's energies on r²SCAN+rVV10's structures, with a value for each temperature. The spread is the range of the methods' logarithms. rev-vdW-DF2 and optB88-vdW are close kin, so their agreement shows little. Gases are ideal, with their translation, rigid rotation, symmetry number and spin. Calculated vibrations are r²SCAN+rVV10's harmonic ones, of the whole molecule and of the surface's light atoms that it engages. A small imaginary one counts as real, and any under 50 cm⁻¹ is raised to that. Estimated vibrations come from a rule of ours, which turns a gas's rigid motions into soft vibrations and is fitted to calculated ones, so their prefactors are only typical ones. On 919 calculated states, most of them outside that fit, it misses the free energy's thermal part by 12% on average (about 13-fold in a rate at 280 °C), and by far more with bulky ligands, so it's shifted to match a like calculated state where there is one. Every site is taken to cover 0.2 nm², to match the calculated one, to ignore its neighbours and to trap each molecule that strikes it while it's empty. Desorption follows from that by detailed balance. “At once” marks a constant over kT/h, about 10¹³ s⁻¹, where this theory fails and no spread is given. A reaction's rate is how fast an unreacted site is converted for good, if that were its only reaction. A product can fall back until its by-product leaves, or until a further step uses it up, which is assumed to take a second. Only the time that a site spends unreacted is counted, so a rate can exceed that step's. The rate includes the wait for a molecule, so it can't exceed the collisions, and methods that all reach that limit may still differ on the barrier. Tunnelling, other conformers and a weakly bound molecule's free gliding are left out, so the spread isn't the whole error. These are single steps on an ideal face, and not rates of growth.", "celsius": [150, 250, 350, 450], "gas_pressure_Pa": 10, "log10_collisions_with_a_site_per_second": [4.2, 4.2, 4.1, 4.1], "the_whole_molecule": {"vibrations": "calculated", "entropy_of_adsorption_J_per_mol_K_at_250_C_and_1_bar": -168, "desorption": {"log10_rate_constant_per_second": {"r²SCAN+rVV10": ["at once", "at once", "at once", "at once"], "rev-vdW-DF2": ["at once", "at once", "at once", "at once"], "optB88-vdW": [12.1, 13.0, "at once", "at once"], "HSE06-D3(BJ)": [12.7, "at once", "at once", "at once"], "ωB97M-V": [12.8, "at once", "at once", "at once"]}}, "log10_share_of_sites_taken_if_it_did_not_react": {"r²SCAN+rVV10": [-9.4, -10.1, -10.5, -10.8], "rev-vdW-DF2": [-9.6, -10.3, -10.6, -10.9], "optB88-vdW": [-7.9, -8.8, -9.4, -9.9], "HSE06-D3(BJ)": [-8.5, -9.3, -9.9, -10.3], "ωB97M-V": [-8.6, -9.4, -9.9, -10.3], "spread": [1.7, 1.5, 1.2, 1.0]}}, "reactions": [{"equation": "Si–H* + Ru(tmm)(CO)₃ → Si–Ru(CO)₃(tmm·H)*", "note": "A constrained structure stands in for its transition state, so its rate is rough. By r²SCAN+rVV10 at 450 °C its product mostly falls back, so its rate rests on the assumed further step, and would be higher if that is quicker.", "vibrations": "calculated and estimated", "over_its_transition_state_from_the_bound_molecule": {"log10_prefactor_per_second_at_250_C": 13.1, "arrhenius_activation_energy_eV_at_250_C": {"r²SCAN+rVV10": 1.58, "rev-vdW-DF2": 1.52, "optB88-vdW": 1.57, "HSE06-D3(BJ)": 1.58, "ωB97M-V": 2.0}, "log10_rate_constant_per_second": {"r²SCAN+rVV10": [-5.7, -2.1, 0.4, 2.1], "rev-vdW-DF2": [-4.9, -1.5, 0.9, 2.6], "optB88-vdW": [-5.5, -2.0, 0.5, 2.2], "HSE06-D3(BJ)": [-5.6, -2.1, 0.4, 2.2], "ωB97M-V": [-10.7, -6.2, -3.1, -0.8], "spread": [5.8, 4.7, 4.0, 3.4]}}, "log10_reverse_rate_constant_per_second": {"r²SCAN+rVV10": [-8.6, -4.3, -1.4, 0.8], "rev-vdW-DF2": [-6.9, -2.9, -0.2, 1.8], "optB88-vdW": [-7.7, -3.5, -0.7, 1.3], "HSE06-D3(BJ)": [-9.8, -5.3, -2.2, 0.1], "ωB97M-V": [-15.3, -9.7, -5.9, -3.1], "spread": [8.4, 6.8, 5.7, 4.9]}, "log10_rate_of_first_reaching_its_product_per_site_per_second": {"r²SCAN+rVV10": [-15.1, -12.1, -10.1, -8.6], "rev-vdW-DF2": [-14.6, -11.8, -9.8, -8.4], "optB88-vdW": [-13.4, -10.8, -9.0, -7.7], "HSE06-D3(BJ)": [-14.1, -11.4, -9.5, -8.1], "ωB97M-V": [-19.3, -15.6, -13.0, -11.1], "spread": [5.9, 4.8, 4.0, 3.4]}, "log10_rate_per_site_per_second_if_it_were_the_only_reaction": {"r²SCAN+rVV10": [-15.1, -12.1, -10.1, -9.5], "rev-vdW-DF2": [-14.6, -11.8, -10.0, -10.2], "optB88-vdW": [-13.4, -10.8, -9.1, -9.0], "HSE06-D3(BJ)": [-14.1, -11.4, -9.5, -8.5], "ωB97M-V": [-19.3, -15.6, -13.0, -11.1], "spread": [5.9, 4.8, 3.9, 2.6]}}, {"equation": "Ru(tmm)(CO)₃ → Ru(tmm)(CO)₂* + CO", "vibrations": "calculated", "over_its_transition_state_from_the_bound_molecule": {"log10_prefactor_per_second_at_250_C": 13.1, "log10_rate_constant_per_second": {"r²SCAN+rVV10": [-8.2, -4.2, -1.4, 0.6], "rev-vdW-DF2": [-7.7, -3.7, -1.0, 0.9], "optB88-vdW": [-6.8, -3.0, -0.4, 1.5], "HSE06-D3(BJ)": [-7.9, -3.9, -1.1, 0.9], "ωB97M-V": [-6.7, -2.9, -0.3, 1.5], "spread": [1.5, 1.3, 1.1, 0.9]}}, "log10_rate_per_site_per_second_if_it_were_the_only_reaction": {"r²SCAN+rVV10": [-17.6, -14.2, -11.9, -10.1], "rev-vdW-DF2": [-17.4, -14.0, -11.7, -10.0], "optB88-vdW": [-14.6, -11.8, -9.8, -8.4], "HSE06-D3(BJ)": [-16.4, -13.2, -11.0, -9.4], "ωB97M-V": [-15.3, -12.3, -10.3, -8.8], "spread": [3.0, 2.4, 2.1, 1.7]}}]}, "run_times": ["placing of the adsorbate's starts, by geometry alone: 4 s on 4 vCPUs (AMD EPYC).", "relaxations with a learned potential, and not DFT, 2 runs (101 atoms): 2 to 45 s each on one shared H100.", "anneals by molecular dynamics, and relaxations with a learned potential, and not DFT, 3 runs (99 to 101 atoms): 23 to 49 s each on one shared H100.", "search for poses with the learned potential PET-MAD-S 1.6.0 and D3 (101 atoms): 905 s on 16 vCPUs (Intel Xeon).", "r²SCAN+rVV10 relaxation, with the learned potential PET-MAD choosing the steps, 14 runs (84 to 101 atoms): 43 to 465 s each on 16 vCPUs (AMD EPYC, Intel Xeon).", "r²SCAN+rVV10 single point, with a search for lower electronic states, 13 runs (84 to 101 atoms): 63 to 548 s each on 16 vCPUs (AMD EPYC, Intel Xeon).", "r²SCAN+rVV10 relaxation of a molecule in the DFT code, with the learned potential PET-MAD choosing the steps, 2 runs (2 to 17 atoms): 30 to 42 s each on 8 vCPUs (AMD EPYC, Intel Xeon).", "r²SCAN+rVV10 single point of a molecule in the DFT code, with a search for lower electronic states, 2 runs (2 to 17 atoms): 35 to 45 s each on 8 vCPUs (AMD EPYC, Intel Xeon).", "search for the step's paths with the learned potential PET-MAD and D3(BJ), 2 runs (101 atoms): 981 to 3,918 s each on 16 vCPUs (AMD EPYC, Intel Xeon).", "first guesses at the step's saddles with the learned potential PET-MAD and D3(BJ), 2 runs (101 atoms): 308 to 546 s each on 16 vCPUs (AMD EPYC, Intel Xeon).", "searches for saddles and their ends with a learned potential, and not DFT, 6 runs (101 atoms): 12 to 127 s each on one shared H100.", "turning groups about their bonds, with no energies, 2 runs: 2 s each on 4 vCPUs (Intel Xeon).", "checks of the proposed structures with the learned potential PET-MAD and D3(BJ), 2 runs (101 atoms): 110 to 131 s each on 8 vCPUs (AMD EPYC).", "r²SCAN+rVV10 search for saddles and their ends in the DFT code, with the learned potential PET-MAD choosing the steps, 2 runs (101 atoms): 4,670 to 6,941 s each on 32 vCPUs (AMD EPYC).", "search for the lowest product with the learned potential PET-MAD and D3(BJ) (101 atoms): 346 s on 16 vCPUs (AMD EPYC).", "r²SCAN+rVV10 search near a path's top in the DFT code, with the learned potential PET-MAD choosing the steps (101 atoms): 632 s on 16 vCPUs (Intel Xeon).", "rev-vdW-DF2 single point, with a search for lower electronic states, 5 runs (84 to 101 atoms): 43 to 188 s each on 16 vCPUs (AMD EPYC, Intel Xeon).", "optB88-vdW single point, with a search for lower electronic states, 5 runs (84 to 101 atoms): 45 to 180 s each on 16 vCPUs (AMD EPYC, Intel Xeon).", "HSE06-D3(BJ) single point, with a search for lower electronic states, 5 runs (84 to 101 atoms): 309 to 1,204 s each on 16 vCPUs (AMD EPYC, Intel Xeon).", "ωB97M-V single point, with a search for lower electronic states, 4 runs (84 to 101 atoms): 1,437 to 6,032 s each on 16 vCPUs (AMD EPYC, Intel Xeon).", "rev-vdW-DF2 single point of a molecule in the DFT code, with a search for lower electronic states, 2 runs (2 to 17 atoms): 13 to 36 s each on 8 vCPUs (AMD EPYC).", "optB88-vdW single point of a molecule in the DFT code, with a search for lower electronic states, 2 runs (2 to 17 atoms): 13 to 38 s each on 8 vCPUs (AMD EPYC).", "HSE06-D3(BJ) single point of a molecule in the DFT code, with a search for lower electronic states (17 atoms): 16 s on one H200.", "ωB97M-V single point of a molecule in the DFT code, with a search for lower electronic states (17 atoms): 24 s on one H200.", "a run of the DFT code that needed more memory, 2 runs (99 to 101 atoms): 3,822 to 7,280 s each on 16 vCPUs (Intel Xeon).", "ωB97M-V single point, with a search for lower electronic states (101 atoms): 2,606 s on 32 vCPUs (Intel Xeon).", "HSE06-D3(BJ) single point of a molecule in the DFT code, with a search for lower electronic states (2 atoms): 14 s on 8 vCPUs (AMD EPYC).", "ωB97M-V single point of a molecule in the DFT code, with a search for lower electronic states (2 atoms): 30 s on 8 vCPUs (AMD EPYC).", "rev-vdW-DF2 single points on 4 structures in the DFT code, with a search for lower electronic states (101 atoms): 764 s on 16 vCPUs (Intel Xeon).", "optB88-vdW single points on 4 structures in the DFT code, with a search for lower electronic states (101 atoms): 642 s on 16 vCPUs (Intel Xeon).", "HSE06-D3(BJ) single points on 4 structures in the DFT code, with a search for lower electronic states (101 atoms): 6,533 s on 16 vCPUs (Intel Xeon).", "ωB97M-V single points on 4 structures in the DFT code, with a search for lower electronic states (101 atoms): 7,973 s on 32 vCPUs (Intel Xeon).", "r²SCAN+rVV10 force constants by finite differences in the DFT code, 13 runs (84 to 101 atoms): 109 to 1,792 s each on 16 vCPUs (AMD EPYC, Intel Xeon).", "r²SCAN+rVV10 force constants by finite differences in the DFT code, 2 runs (2 to 17 atoms): 101 to 810 s each on 8 vCPUs (AMD EPYC, Intel Xeon)."]}